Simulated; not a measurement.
{"formula": "Ag2PdSnF8", "space_group": "P-1", "property": "orbital make-up of the electronic states", "method": {"name": "r²SCAN, with Löwdin's projections of the states", "program": "our DFT code", "known_error": "In our tests on 61 crystals, our DFT code and VASP agreed within 0.05 eV on a centre and 1 point on a share nine times in ten, but another choice of orbitals often changes a share by 10 to 60% of itself, and typically moves a centre by 0.1 eV, or by 0.3 for an early metal's d and 0.7 for a metal's p."}, "notes": ["Our DFT code projects the states on free atoms' orbitals, made orthogonal by Löwdin's method, and our own script averages over energy, so counts and shares are approximate.", "A shell's centre is the mean energy of the middle 80% of its filled states, over all its element's atoms, and its marks are the means around their 10% and 90% points. Its count includes its share of the bonds, so a formally empty shell has one too.", "What a shell has below the lowest energy that is counted, as in the 2s bands of N, O and F, is left out, so its count can be short.", "Energies are from the valence-band top, and states are counted down to −12 eV, or −17 for Sn 5s. A shell may have gaps between its marks, so its centre is a mean and needn't be a level. Weight in a distant band can pull a mark far out, and the centre too.", "The shares of the highest filled and the lowest empty state are means over any states that are degenerate with them. Those within 0.3 eV can differ, since a flatter band nearby can outweigh that state.", "The rest of the states lies in shells that aren't named, such as most elements' outer s, or in no orbital, as between the atoms. Most metals' empty p shells aren't projected on, so their neighbours' counts and shares take in part of that weight.", "These states are calculated without spin–orbit coupling, which would split Sn 5p.", "The remaining notes are on the crystal's structure and ground state.", "r²SCAN puts Cu's and Ag's filled d levels too high, so such a compound's gap is typically 1 to 2 eV too narrow, and can close."], "structure": {"cell": {"a": 4.857, "b": 5.251, "c": 7.202, "alpha": 84.71, "beta": 87.82, "gamma": 85.19}, "sites": [["Ag", "2i", 0.4342, 0.5109, 0.7518], ["Pd", "1a", 0, 0, 0], ["Sn", "1b", 0, 0, 0.5], ["F", "2i", 0.1357, 0.1256, 0.7376], ["F", "2i", 0.1197, 0.2972, 0.3445], ["F", "2i", 0.3076, 0.7352, 1.0121], ["F", "2i", 0.3519, 0.7965, 0.461]], "relaxed_in": "r²SCAN", "starting_structure": "a calculated one from the Alexandria database"}, "values": {"filled_shells": {"Ag 4d": {"electrons_per_atom": 9.9, "centre_eV": -1.05, "lower_mark_eV": -2.4, "upper_mark_eV": -0.5}, "Pd 4d": {"electrons_per_atom": 8.5, "centre_eV": -1.45, "lower_mark_eV": -5.7, "upper_mark_eV": -0.4}, "Sn 5s": {"electrons_per_atom": 0.5, "centre_eV": -8.61, "lower_mark_eV": -8.7, "upper_mark_eV": -6.4}, "Sn 5p": {"electrons_per_atom": 0.7, "centre_eV": -6.18, "lower_mark_eV": -7.2, "upper_mark_eV": -3.9}, "F 2p": {"electrons_per_atom": 5.6, "centre_eV": -4.7, "lower_mark_eV": -6.6, "upper_mark_eV": -3.0}}, "shares_within_0.3_eV_of_the_valence_band_top_percent": {"Ag 4d": 57, "F 2p": 24, "Pd 4d": 18, "the rest": 1}, "shares_within_0.3_eV_of_the_conduction_band_bottom_percent": {"Pd 4d": 59, "F 2p": 28, "Ag 4d": 3, "Sn 5s": 1, "Sn 5p": 1, "the rest": 9}, "shares_of_the_highest_filled_state_percent": {"Ag 4d": 52, "F 2p": 27, "Pd 4d": 20, "the rest": 1}, "shares_of_the_lowest_empty_state_percent": {"Pd 4d": 63, "F 2p": 24, "Ag 4d": 2, "Sn 5p": 1, "the rest": 10}}, "ground_state": {"method": "r²SCAN", "program": "our DFT code", "energy_above_hull_meV_per_atom": 48, "magnetic_order": "none"}, "run_times": {"this_property": ["Our DFT code, r²SCAN single point with density of states (12 atoms, 100 k-points, 1,056-point k-mesh for the density of states): 31 s on 16 vCPUs (AMD EPYC)."]}}